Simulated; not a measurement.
{"formula": "Ca4Bi2O", "space_group": "I4/mmm", "property": "barrier to an ion's migration", "of": {"ion": "O", "charge": -2, "mechanism": "interstitial", "path": "the easiest"}, "method": {"name": "r²SCAN+rVV10 in a supercell, on paths from nudged elastic bands in the learned potential PET-MAD", "program": "The DFT code, with UPET 0.3.1 and ASE 3.30 for the paths", "known_error": "For insulators' own interstitials we have compared only four barriers with measurements, and plain r²SCAN was 0.2 to 0.4 eV too low for F in three fluorites, and 0.06 for Ag in AgBr."}, "notes": ["The values leave out spin–orbit coupling.", "The remaining notes are on the crystal's structure and ground state.", "Without spin–orbit coupling, the gap in r²SCAN+rVV10 of a compound of Pb, Bi or Po can be far wider than the real one, as it is in PbTe and Bi₂Te₃.", "With spin–orbit coupling a gap in r²SCAN+rVV10 is usually too narrow, so it needn't be nearer the real one than the gap without."], "structure": {"cell": {"a": 4.716, "c": 16.418}, "sites": [["Ca", "4c", 0, 0.5, 0], ["Ca", "4e", 0, 0, 0.1631], ["Bi", "4e", 0, 0, 0.3594], ["O", "2a", 0, 0, 0]], "relaxed_in": "r²SCAN+rVV10", "starting_structure": "a calculated one from the Materials Project"}, "values": {"barrier_eV": null}, "ground_state": {"method": "r²SCAN+rVV10", "program": "dft", "energy_above_hull_meV_per_atom": 0, "magnetic_order": "none"}, "notes_on_the_results": {"notes": ["No barrier is given, since with the charge of O as a simple ion, the supercell of one of the interstitial's forms has a filled level that is no lower than the bottom of the crystal's conduction band, so the interstitial wouldn't keep that charge in r²SCAN+rVV10.", "The search ran in the learned potential PET-MAD, in a supercell of 63 atoms that repeats every 12.9 Å, with the crystal's lattice held. The interstitial is made by adding O²⁻, against a uniform background charge.", "As the potential relaxes it in this supercell, without DFT, the interstitial can rest in several forms. Form A is at (0.15, 0.50, 0.13), with 1 Bi at 2.22 Å and 3 Ca at 2.26 Å. Form B, which is 0.01 eV higher, is at (0.00, 0.00, 0.47), with 1 Bi at 2.23 Å and 4 Ca at 2.31 Å. Form C, which is 0.04 eV higher, is at (0.27, 0.27, 0.09), with 1 Bi at 2.17 Å and 3 Ca at 2.20 Å. Form D, which is 0.45 eV higher, is at (0.20, 0.50, 0.22), with 1 Bi at 2.21 Å and 3 Ca at 2.21 to 2.32 Å. In r²SCAN+rVV10, form C is the lowest, and form B is 0.10 eV higher and form A is 0.33 eV higher. As DFT relaxed form C, an atom moved 1.0 Å, so its energy may be another form's.", "Energies are counted from the interstitial's lowest form, and the potential's values, in the same supercell, are in brackets. Those, and the lengths of the hops, come from structures that the potential relaxed and DFT didn't. The interstitial's hops calculated in r²SCAN+rVV10 are one from form A to form D, of 1.42 Å along ⟨102⟩, with its saddle at −1.01 eV (0.47); one from form A to form A, of 1.40 Å along a, at 0.63 eV (0.41).", "DFT's steps broke off before they had settled the saddle at 0.63 eV, so that energy is only the last step's, and is no result. The potential's own energies, on structures that it relaxed and DFT didn't, give 0.41 eV in this supercell. Taken as they stand, DFT's give a path in the ab plane at 1.64 eV above the saddle that has sunk lowest. That figure comes from a run that broke down, so it is no result. The path also needs 1 other kind of hop, with a lower saddle, which only the potential calculated.", "In the supercell the potential has 0.41 eV for the saddle that limits its own easiest path, and on the same structures, with no atom moved, a second potential, PET-OMat, has 0.18 eV."]}, "run_times": {"this_property": ["The learned potential PET-MAD, relaxations and nudged elastic bands for an interstitial's hops (64 atoms, at least 8 paths, minima and saddles relaxed again with 253 atoms): 9.7 min on 16 vCPUs (AMD EPYC).", "The learned potential PET-MAD, finite-difference Hessian to precondition DFT's steps, 5 runs (64 atoms): 58 to 62 s each on 4 vCPUs (AMD EPYC), summing to 5.0 min.", "r²SCAN+rVV10 single point, 40 runs (64 atoms, 1 k-point, charged cell): 3.7 to 11 min each on 4 vCPUs (AMD EPYC), summing to 3.8 h.", "Together these used 18 vCPU-hours."]}}